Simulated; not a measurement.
{"formula": "Sc2ZrSn", "space_group": "P4/mmm", "property": "magnetic ground state among collinear orders", "method": {"name": "r²SCAN", "program": "dft", "known_error": "On metals with no moment on V to Ni or in an f shell in our tests, it told rightly whether a magnet has a net moment or is an antiferromagnet in 4 of 7, gave moments to 7 of 18 that have no magnetic order, and made weak magnets' moments several times too large. Its competing phases and elements may have used any of our builds. Put on one zero, their energies agreed within 0.13 meV per atom in nine of ten, but about one magnetic run in fifty ended in another state."}, "notes": ["The moments are spins alone, and a site's is that within a sphere whose radius is about 0.4 of its atom's shortest bond.", "The values with spin–orbit coupling rest on a further run, with no atom moved and the spins started along c. All the others leave it out.", "r²SCAN can give a metal moments that are too large, or that the real one lacks, and can choose the wrong order."], "caution": "Some of these results are doubtful; see the notes after them.", "structure": {"cell": {"a": 4.513, "c": 4.471}, "sites": [["Sc", "2e", 0, 0.5, 0.5], ["Zr", "1a", 0, 0, 0], ["Sn", "1c", 0.5, 0.5, 0]], "relaxed_in": "r²SCAN", "starting_structure": "a calculated one from the Alexandria database"}, "values": {"magnetic_order": "ferromagnetic", "kind_of_order_is_decided_in_this_method": true, "net_moment_μB_per_formula_unit": 2.34, "magnetisation_T": 0.3, "site_moments_μB": {"Sc": 0.46, "Zr": 0.74, "Sn": -0.04}, "spin_polarisation_at_fermi_level_percent": -16, "with_spin_orbit": {"sizes_of_spin_moments_μB": {"Sc": 0.46, "Zr": 0.74}, "net_spin_moment_μB_per_formula_unit": 2.34}, "without_it_on_the_same_k_points": {"sizes_of_spin_moments_μB": {"Sc": 0.46, "Zr": 0.74}, "net_spin_moment_μB_per_formula_unit": 2.34}, "list_of_orders": [{"order": "parallel spins", "energy_meV_per_magnetic_atom": 0}, {"order": "spins opposed in none of the Sc–Sc pairs at 3.19 Å, all at 4.46 Å and none at 4.52 Å (no moment on Zr)", "energy_meV_per_magnetic_atom": 10.1}, {"order": "spins opposed in none of the Sc–Sc pairs at 4.46 Å and half at 4.52 Å (0.5 μB on only half of the Sc and 0.1 μB on Zr)", "energy_meV_per_magnetic_atom": 12.0}]}, "ground_state": {"method": "r²SCAN", "program": "dft", "energy_above_hull_meV_per_atom": 86}, "notes_on_the_results": {"notes": ["By their coarse meshes of k-points, the list's energies can be several meV off.", "The polarisation is averaged over about 0.1 eV, and is negative since it favours the minority spin.", "This is the lowest state found from ten collinear starts. The list's distances and energies, per Sc or Zr atom, are from rougher runs with fewer k-points, on the structure relaxed from parallel spins. With the two compared states relaxed and with the full k-points, the best other state lies 8.6 meV per Sc or Zr atom higher. The list leaves out further states, from +23 up."]}}